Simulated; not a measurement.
{"formula": "Bi3InSn2Se8", "space_group": "C2/m", "property": "point defect", "of": {"defect": "Li on Sn's site"}, "method": {"name": "r²SCAN+rVV10 supercell at one k-point, searched from several starting structures in PBEsol, corrected for its size, and set against HSE06's band edges", "program": "VASP 6.6.1, with our DFT code for the band edges and the permittivity, and pydefect 0.10.1 for the correction", "known_error": "Twenty-four acceptors' levels were 0.26 eV from measured ones on average, and mostly too deep; formation energies were 0.5 eV off for Schottky and Frenkel pairs, nearly all in halides, and a like calculation of neutral oxygen vacancies was 0.8 eV off."}, "notes": ["Charges from +1 to −1 were calculated, in a supercell of 70 atoms whose images lie 12.4 Å apart. There, at one mean-value k-point, away from Γ, VASP relaxed ten defect structures with PBEsol, and then, with r²SCAN+rVV10, the best at each charge that the defect held. A relaxation stops, often at its first step in the second functional, once it is predicted to gain under 4 meV more in the first or 8 meV in the second, and that gain is counted. One that runs out of steps may have up to 50 meV left. The size correction (after Kumagai and Oba) uses a static permittivity of 26 to 69 by axis.", "This Li has no valence electron left to give once the defect's charge is −1, so at +1 the further holes are on the host's atoms. Only the nearest neighbours are listed, so longer bonds may be left out.", "The remaining notes are on the crystal's structure and ground state.", "Without spin–orbit coupling, the gap in r²SCAN+rVV10 of a compound of Pb, Bi or Po can be far wider than the real one, as it is in PbTe and Bi₂Te₃.", "With spin–orbit coupling a gap in r²SCAN+rVV10 is usually too narrow, so it needn't be nearer the real one than the gap without."], "values": {"host_band_gap_eV": 0.65, "stable_charges": [1, -1], "transition_levels": [{"charges": "+1/-1", "above_valence_band_eV": 0.17, "below_conduction_band_eV": 0.48}], "formation_energy_with_fermi_level_at_valence_band_top_eV": {"+1": 0.94, "-1": 1.28}, "formation_energy_with_fermi_level_in_mid_gap_eV": 0.96, "growth_for_these_energies": {"favours_the_defect": "most", "chemical_potentials_from_elements_at_0_K_eV": {"Li": -2.3, "Sn": -0.58}, "in_equilibrium_with": ["the phases into which the crystal would decompose, in its place", "solid SnSe from the Materials Project", "solid In₂Se₃ (structure by analogy)", "solid SnSe₂ from the Materials Project", "solid LiIn₅Se₈ from Alexandria"]}}, "structure": {"cell": {"a": 13.636, "b": 4.123, "c": 15.429, "beta": 114.09}, "sites": [["Bi", "2a", 0, 0, 0], ["Bi", "4i", 0.3495, 0, 0.1396], ["In", "2d", 0, 0.5, 0.5], ["Sn", "4i", 0.2819, 0, 0.6428], ["Se", "4i", 0.0028, 0, 0.1918], ["Se", "4i", 0.1184, 0, 0.4648], ["Se", "4i", 0.3354, 0, 0.9365], ["Se", "4i", 0.3397, 0, 0.3209]], "relaxed_in": "r²SCAN+rVV10", "starting_structure": "a calculated one from the Open Quantum Materials Database"}, "ground_state": {"method": "r²SCAN+rVV10", "program": "our DFT code", "energy_above_hull_meV_per_atom": 8, "magnetic_order": "none"}, "notes_on_the_results": {"notes": ["Aligned by the mean electrostatic potential, HSE06's valence-band top lies 0.14 eV below r²SCAN+rVV10's, and its conduction-band bottom 0.05 eV above r²SCAN+rVV10's, whose gap is 0.46 eV with the supercell's settings. Spin–orbit coupling is left out, and may narrow that gap by up to about 1 eV. Unless it is said below, a deep level stays put while those edges move, so its depth changes by that edge's shift.", "The level (+1/−1) takes more than one electron at once (negative U), and there the charge 0 lies 0.17 eV higher by a hydrogen-like estimate.", "At a charge of −1, it has 5 Se at 2.52 to 3.27 Å, where Sn had 5 Se at 2.74 to 3.27 Å, and lies 0.3 Å off the site. At a charge of +1, it has 5 Se at 2.62 to 3.18 Å, where Sn had 5 Se at 2.74 to 3.27 Å, and lies 0.3 Å off the site, and one Sn atom has moved 0.7 Å towards the defect's site.", "These energies put the crystal 8 meV per atom above its competing phases of other formulas, which is within the functional's error, so it is taken as level with them, which narrows the chemical potentials' range or fixes them.", "The remaining notes are on the crystal's structure and ground state.", "Spin–orbit coupling takes the ground state's density of states at the Fermi level from 0.00 to 0.03 per eV per atom."]}, "run_times": {"this_property": ["Our DFT code, r²SCAN single point (14 atoms, 36 k-points): 12 s on 4 vCPUs (AMD EPYC).", "Our DFT code, r²SCAN single point (14 atoms, 135 k-points): 10 s on 16 vCPUs (Intel Xeon).", "Our DFT code, r²SCAN single point with band energies, 3 runs (14 atoms, 80 k-points): from 26 s (bands at 10 k-points) to 75 s (bands at 98 k-points) on 4 vCPUs (Intel Xeon), summing to 2.2 min.", "Our DFT code, r²SCAN single point with band energies, 3 runs (14 atoms): from 7 s (64 k-points, bands at 4 k-points) to 15 s (80 k-points, bands at 10 k-points) on 16 vCPUs, summing to 32 s.", "Our DFT code, HSE06 single point with band energies (14 atoms, 40 k-points, bands at 4 k-points): 3.2 min on 32 vCPUs (AMD EPYC).", "Our DFT code, r²SCAN DFPT Γ-point phonons, permittivity and Born charges with their ground state (14 atoms, 135 k-points, 270-point k-mesh for the density and further k-points of its own for the field's response): 5.9 min on 16 vCPUs (AMD EPYC).", "pydefect, finite-size charge corrections, 10 runs: 2 to 3 s each on 4 vCPUs (AMD EPYC), summing to 22 s.", "Its runs, timed or not, include those on the perfect crystal, and any on an element, but not those behind its hull of competing phases."]}}